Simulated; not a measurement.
{"series": "A radical breaks one of a surface atom's bonds (the etchant: CF₃; the surface: amorphous SiO₂ with 4.1 F per nm²; the site: 2; the bond: to *O (a back bond); the atom's end groups: F₂; the atom's bonds to the solid: 2)", "what_changes": "the atom that the radical attacks", "about": "These values are gathered from the members' own records, and the series may have further members that aren't given here. A pair of members is compared in the methods that have both. The methods disagree on it if two put it in opposite orders, each by more than any stated margin, and it's otherwise too close to tell if one is within that margin. Signs are counted likewise. A percentage is null where the mean size is within the margin. Agreement between methods doesn't show that they're right.", "quantities": [{"quantity": "the barrier from the lowest earlier minimum on the surface to the saddle, in eV", "methods_and_checks": ["Plane-wave PAW DFT on slabs in VASP 6.6.1, with no zero-point terms. A learned potential proposed the structures, r²SCAN+rVV10 converged them, and any other method is a single point on those. For five abstractions of H from silanes and germane by H or Br atoms in the gas, whose measured activation energies are 0.03 to 0.22 eV, r²SCAN+rVV10 and HSE06-D3(BJ) gave no barrier, and CCSD(T) on r²SCAN+rVV10's paths was 67% too low, so all missed our mark. The highest step of one atom's removal didn't predict the measured activation energies of eight whole etches of Si and SiO₂, and missed our mark. Three of those, all by halogens or their atoms, had a stage for which no path to a stable product was found, and the other five were off by 0.8 eV on average (about 80%). These checks, and any counts of repeated searches, are from calculations in our DFT code, another code. The quickest 26 of 28 steps that were searched afresh in both codes had the same sort of outcome, though in one a search found only a part of the path. Their r²SCAN+rVV10 barriers and other energies differed by a mean 0.018 eV (under 2%), and by at most 0.05 eV but for two reaction energies (0.13 and 0.28 eV), whose searches probably found different products. The other 2 weren't compared. RPBE has no dispersion term, so can put a state that dispersion binds, as it does a large adsorbed molecule, far too high. The methods' agreement is therefore also counted without it. A value “on a cluster” is a hybrid's on the slab, corrected to the named method on a cluster that is cut from it, and so isn't independent of that hybrid's."], "members": [{"member": "its neighbour", "note": "Its own record lists a doubt.", "r²SCAN+rVV10": 2.45, "HSE06-D3(BJ)": 2.56, "rev-vdW-DF2": 2.18, "RPBE": 2.16, "ωB97M-V on a cluster": 2.73}, {"member": "the reacting one", "note": "Its own record lists a doubt.", "r²SCAN+rVV10": 2.87, "HSE06-D3(BJ)": 2.95, "rev-vdW-DF2": 2.63, "RPBE": 2.52, "ωB97M-V on a cluster": 2.88}], "agreement": {"margin": 0.03, "all methods but RPBE and ωB97M-V on a cluster": {"on_each_member's_sign": {"agree": 2, "disagree": 0}, "on_each_pair's_order": {"agree": 1, "disagree": 0}}, "all methods": {"on_each_member's_sign": {"agree": 2, "disagree": 0}, "on_each_pair's_order": {"agree": 1, "disagree": 0}}, "HSE06-D3(BJ) against r²SCAN+rVV10": {"on_each_member's_sign": {"agree": 2, "disagree": 0}, "on_each_pair's_order": {"agree": 1, "disagree": 0}, "mean_difference": 0.095, "mean_absolute_difference_as_percent_of_the_mean_size": 3.6, "mean_absolute_difference_in_changes_between_members_as_percent_of_their_mean_size": 7.1}, "rev-vdW-DF2 against r²SCAN+rVV10": {"on_each_member's_sign": {"agree": 2, "disagree": 0}, "on_each_pair's_order": {"agree": 1, "disagree": 0}, "mean_difference": -0.255, "mean_absolute_difference_as_percent_of_the_mean_size": 9.6, "mean_absolute_difference_in_changes_between_members_as_percent_of_their_mean_size": 7.1}, "RPBE against r²SCAN+rVV10": {"on_each_member's_sign": {"agree": 2, "disagree": 0}, "on_each_pair's_order": {"agree": 1, "disagree": 0}, "mean_difference": -0.32, "mean_absolute_difference_as_percent_of_the_mean_size": 12.0, "mean_absolute_difference_in_changes_between_members_as_percent_of_their_mean_size": 14.3}, "ωB97M-V on a cluster against r²SCAN+rVV10": {"on_each_member's_sign": {"agree": 2, "disagree": 0}, "on_each_pair's_order": {"agree": 1, "disagree": 0}, "mean_difference": 0.145, "mean_absolute_difference_as_percent_of_the_mean_size": 5.5, "mean_absolute_difference_in_changes_between_members_as_percent_of_their_mean_size": 64.3}}}, {"quantity": "the largest rise on the whole way from the reactants to the products, any desorption included, in eV", "methods_and_checks": ["Plane-wave PAW DFT on slabs in VASP 6.6.1, with no zero-point terms. A learned potential proposed the structures, r²SCAN+rVV10 converged them, and any other method is a single point on those. For five abstractions of H from silanes and germane by H or Br atoms in the gas, whose measured activation energies are 0.03 to 0.22 eV, r²SCAN+rVV10 and HSE06-D3(BJ) gave no barrier, and CCSD(T) on r²SCAN+rVV10's paths was 67% too low, so all missed our mark. The highest step of one atom's removal didn't predict the measured activation energies of eight whole etches of Si and SiO₂, and missed our mark. Three of those, all by halogens or their atoms, had a stage for which no path to a stable product was found, and the other five were off by 0.8 eV on average (about 80%). These checks, and any counts of repeated searches, are from calculations in our DFT code, another code. The quickest 26 of 28 steps that were searched afresh in both codes had the same sort of outcome, though in one a search found only a part of the path. Their r²SCAN+rVV10 barriers and other energies differed by a mean 0.018 eV (under 2%), and by at most 0.05 eV but for two reaction energies (0.13 and 0.28 eV), whose searches probably found different products. The other 2 weren't compared. RPBE has no dispersion term, so can put a state that dispersion binds, as it does a large adsorbed molecule, far too high. The methods' agreement is therefore also counted without it. A value “on a cluster” is a hybrid's on the slab, corrected to the named method on a cluster that is cut from it, and so isn't independent of that hybrid's."], "members": [{"member": "its neighbour", "note": "Its own record lists a doubt.", "r²SCAN+rVV10": 2.45, "HSE06-D3(BJ)": 2.56, "rev-vdW-DF2": 2.18, "RPBE": 2.54, "ωB97M-V on a cluster": 2.73}, {"member": "the reacting one", "note": "Its own record lists a doubt.", "r²SCAN+rVV10": 2.87, "HSE06-D3(BJ)": 2.95, "rev-vdW-DF2": 2.68, "RPBE": 2.9, "ωB97M-V on a cluster": 2.88}], "agreement": {"margin": 0.03, "all methods but RPBE and ωB97M-V on a cluster": {"on_each_member's_sign": {"agree": 2, "disagree": 0}, "on_each_pair's_order": {"agree": 1, "disagree": 0}}, "all methods": {"on_each_member's_sign": {"agree": 2, "disagree": 0}, "on_each_pair's_order": {"agree": 1, "disagree": 0}}, "HSE06-D3(BJ) against r²SCAN+rVV10": {"on_each_member's_sign": {"agree": 2, "disagree": 0}, "on_each_pair's_order": {"agree": 1, "disagree": 0}, "mean_difference": 0.095, "mean_absolute_difference_as_percent_of_the_mean_size": 3.6, "mean_absolute_difference_in_changes_between_members_as_percent_of_their_mean_size": 7.1}, "rev-vdW-DF2 against r²SCAN+rVV10": {"on_each_member's_sign": {"agree": 2, "disagree": 0}, "on_each_pair's_order": {"agree": 1, "disagree": 0}, "mean_difference": -0.23, "mean_absolute_difference_as_percent_of_the_mean_size": 8.6, "mean_absolute_difference_in_changes_between_members_as_percent_of_their_mean_size": 19.0}, "RPBE against r²SCAN+rVV10": {"on_each_member's_sign": {"agree": 2, "disagree": 0}, "on_each_pair's_order": {"agree": 1, "disagree": 0}, "mean_difference": 0.06, "mean_absolute_difference_as_percent_of_the_mean_size": 2.3, "mean_absolute_difference_in_changes_between_members_as_percent_of_their_mean_size": 14.3}, "ωB97M-V on a cluster against r²SCAN+rVV10": {"on_each_member's_sign": {"agree": 2, "disagree": 0}, "on_each_pair's_order": {"agree": 1, "disagree": 0}, "mean_difference": 0.145, "mean_absolute_difference_as_percent_of_the_mean_size": 5.5, "mean_absolute_difference_in_changes_between_members_as_percent_of_their_mean_size": 64.3}}}, {"quantity": "the saddle's energy from the gas, in eV", "methods_and_checks": ["Plane-wave PAW DFT on slabs in VASP 6.6.1, with no zero-point terms. A learned potential proposed the structures, r²SCAN+rVV10 converged them, and any other method is a single point on those. For five abstractions of H from silanes and germane by H or Br atoms in the gas, whose measured activation energies are 0.03 to 0.22 eV, r²SCAN+rVV10 and HSE06-D3(BJ) gave no barrier, and CCSD(T) on r²SCAN+rVV10's paths was 67% too low, so all missed our mark. The highest step of one atom's removal didn't predict the measured activation energies of eight whole etches of Si and SiO₂, and missed our mark. Three of those, all by halogens or their atoms, had a stage for which no path to a stable product was found, and the other five were off by 0.8 eV on average (about 80%). These checks, and any counts of repeated searches, are from calculations in our DFT code, another code. The quickest 26 of 28 steps that were searched afresh in both codes had the same sort of outcome, though in one a search found only a part of the path. Their r²SCAN+rVV10 barriers and other energies differed by a mean 0.018 eV (under 2%), and by at most 0.05 eV but for two reaction energies (0.13 and 0.28 eV), whose searches probably found different products. The other 2 weren't compared. RPBE has no dispersion term, so can put a state that dispersion binds, as it does a large adsorbed molecule, far too high. The methods' agreement is therefore also counted without it. A value “on a cluster” is a hybrid's on the slab, corrected to the named method on a cluster that is cut from it, and so isn't independent of that hybrid's."], "members": [{"member": "its neighbour", "note": "Its own record lists a doubt.", "r²SCAN+rVV10": 2.13, "HSE06-D3(BJ)": 2.35, "rev-vdW-DF2": 1.95, "RPBE": 2.54, "ωB97M-V on a cluster": 2.52}, {"member": "the reacting one", "note": "Its own record lists a doubt.", "r²SCAN+rVV10": 2.53, "HSE06-D3(BJ)": 2.73, "rev-vdW-DF2": 2.38, "RPBE": 2.87, "ωB97M-V on a cluster": 2.65}], "agreement": {"margin": 0.03, "all methods but RPBE and ωB97M-V on a cluster": {"on_each_member's_sign": {"agree": 2, "disagree": 0}, "on_each_pair's_order": {"agree": 1, "disagree": 0}}, "all methods": {"on_each_member's_sign": {"agree": 2, "disagree": 0}, "on_each_pair's_order": {"agree": 1, "disagree": 0}}, "HSE06-D3(BJ) against r²SCAN+rVV10": {"on_each_member's_sign": {"agree": 2, "disagree": 0}, "on_each_pair's_order": {"agree": 1, "disagree": 0}, "mean_difference": 0.21, "mean_absolute_difference_as_percent_of_the_mean_size": 9.0, "mean_absolute_difference_in_changes_between_members_as_percent_of_their_mean_size": 5.0}, "rev-vdW-DF2 against r²SCAN+rVV10": {"on_each_member's_sign": {"agree": 2, "disagree": 0}, "on_each_pair's_order": {"agree": 1, "disagree": 0}, "mean_difference": -0.165, "mean_absolute_difference_as_percent_of_the_mean_size": 7.1, "mean_absolute_difference_in_changes_between_members_as_percent_of_their_mean_size": 7.5}, "RPBE against r²SCAN+rVV10": {"on_each_member's_sign": {"agree": 2, "disagree": 0}, "on_each_pair's_order": {"agree": 1, "disagree": 0}, "mean_difference": 0.375, "mean_absolute_difference_as_percent_of_the_mean_size": 16.1, "mean_absolute_difference_in_changes_between_members_as_percent_of_their_mean_size": 17.5}, "ωB97M-V on a cluster against r²SCAN+rVV10": {"on_each_member's_sign": {"agree": 2, "disagree": 0}, "on_each_pair's_order": {"agree": 1, "disagree": 0}, "mean_difference": 0.255, "mean_absolute_difference_as_percent_of_the_mean_size": 10.9, "mean_absolute_difference_in_changes_between_members_as_percent_of_their_mean_size": 67.5}}}, {"quantity": "the adsorption energy, in eV", "methods_and_checks": ["Plane-wave PAW DFT on slabs in VASP 6.6.1, with no zero-point terms. A learned potential proposed the structures, r²SCAN+rVV10 converged them, and any other method is a single point on those. For five abstractions of H from silanes and germane by H or Br atoms in the gas, whose measured activation energies are 0.03 to 0.22 eV, r²SCAN+rVV10 and HSE06-D3(BJ) gave no barrier, and CCSD(T) on r²SCAN+rVV10's paths was 67% too low, so all missed our mark. The highest step of one atom's removal didn't predict the measured activation energies of eight whole etches of Si and SiO₂, and missed our mark. Three of those, all by halogens or their atoms, had a stage for which no path to a stable product was found, and the other five were off by 0.8 eV on average (about 80%). These checks, and any counts of repeated searches, are from calculations in our DFT code, another code. The quickest 26 of 28 steps that were searched afresh in both codes had the same sort of outcome, though in one a search found only a part of the path. Their r²SCAN+rVV10 barriers and other energies differed by a mean 0.018 eV (under 2%), and by at most 0.05 eV but for two reaction energies (0.13 and 0.28 eV), whose searches probably found different products. The other 2 weren't compared. RPBE has no dispersion term, so can put a state that dispersion binds, as it does a large adsorbed molecule, far too high. The methods' agreement is therefore also counted without it. A value “on a cluster” is a hybrid's on the slab, corrected to the named method on a cluster that is cut from it, and so isn't independent of that hybrid's."], "members": [{"member": "its neighbour", "note": "Its own record lists a doubt.", "r²SCAN+rVV10": -0.32, "HSE06-D3(BJ)": -0.21, "rev-vdW-DF2": -0.24, "RPBE": 0.38, "ωB97M-V on a cluster": -0.21}, {"member": "the reacting one", "note": "Its own record lists a doubt.", "r²SCAN+rVV10": -0.34, "HSE06-D3(BJ)": -0.22, "rev-vdW-DF2": -0.25, "RPBE": 0.35, "ωB97M-V on a cluster": -0.22}], "agreement": {"margin": 0.03, "all methods but RPBE and ωB97M-V on a cluster": {"on_each_member's_sign": {"agree": 2, "disagree": 0}, "on_each_pair's_order": {"agree": 0, "disagree": 0, "too_close_to_tell": 1}}, "all methods": {"on_each_member's_sign": {"agree": 0, "disagree": 2}, "on_each_pair's_order": {"agree": 0, "disagree": 0, "too_close_to_tell": 1}}, "HSE06-D3(BJ) against r²SCAN+rVV10": {"on_each_member's_sign": {"agree": 2, "disagree": 0}, "on_each_pair's_order": {"agree": 0, "disagree": 0, "too_close_to_tell": 1}, "mean_difference": 0.115, "mean_absolute_difference_as_percent_of_the_mean_size": 34.8, "mean_absolute_difference_in_changes_between_members_as_percent_of_their_mean_size": null}, "rev-vdW-DF2 against r²SCAN+rVV10": {"on_each_member's_sign": {"agree": 2, "disagree": 0}, "on_each_pair's_order": {"agree": 0, "disagree": 0, "too_close_to_tell": 1}, "mean_difference": 0.085, "mean_absolute_difference_as_percent_of_the_mean_size": 25.8, "mean_absolute_difference_in_changes_between_members_as_percent_of_their_mean_size": null}, "RPBE against r²SCAN+rVV10": {"on_each_member's_sign": {"agree": 0, "disagree": 2}, "on_each_pair's_order": {"agree": 0, "disagree": 0, "too_close_to_tell": 1}, "mean_difference": 0.695, "mean_absolute_difference_as_percent_of_the_mean_size": 210.6, "mean_absolute_difference_in_changes_between_members_as_percent_of_their_mean_size": null}, "ωB97M-V on a cluster against r²SCAN+rVV10": {"on_each_member's_sign": {"agree": 2, "disagree": 0}, "on_each_pair's_order": {"agree": 0, "disagree": 0, "too_close_to_tell": 1}, "mean_difference": 0.115, "mean_absolute_difference_as_percent_of_the_mean_size": 34.8, "mean_absolute_difference_in_changes_between_members_as_percent_of_their_mean_size": null}}}, {"quantity": "the reaction energy, in eV", "methods_and_checks": ["Plane-wave PAW DFT on slabs in VASP 6.6.1, with no zero-point terms. A learned potential proposed the structures, r²SCAN+rVV10 converged them, and any other method is a single point on those. For five abstractions of H from silanes and germane by H or Br atoms in the gas, whose measured activation energies are 0.03 to 0.22 eV, r²SCAN+rVV10 and HSE06-D3(BJ) gave no barrier, and CCSD(T) on r²SCAN+rVV10's paths was 67% too low, so all missed our mark. The highest step of one atom's removal didn't predict the measured activation energies of eight whole etches of Si and SiO₂, and missed our mark. Three of those, all by halogens or their atoms, had a stage for which no path to a stable product was found, and the other five were off by 0.8 eV on average (about 80%). These checks, and any counts of repeated searches, are from calculations in our DFT code, another code. The quickest 26 of 28 steps that were searched afresh in both codes had the same sort of outcome, though in one a search found only a part of the path. Their r²SCAN+rVV10 barriers and other energies differed by a mean 0.018 eV (under 2%), and by at most 0.05 eV but for two reaction energies (0.13 and 0.28 eV), whose searches probably found different products. The other 2 weren't compared. RPBE has no dispersion term, so can put a state that dispersion binds, as it does a large adsorbed molecule, far too high. The methods' agreement is therefore also counted without it. A value “on a cluster” is a hybrid's on the slab, corrected to the named method on a cluster that is cut from it, and so isn't independent of that hybrid's."], "members": [{"member": "its neighbour", "note": "Its own record lists a doubt. It's to the lowest product found. The path's own is +1.66 eV in r²SCAN+rVV10.", "r²SCAN+rVV10": 1.38, "HSE06-D3(BJ)": 1.4, "rev-vdW-DF2": 1.25, "RPBE": 1.78}, {"member": "the reacting one", "note": "Its own record lists a doubt. It's to the lowest product found, which is at another bond or site than the path. The path's own is +2.47 eV in r²SCAN+rVV10.", "r²SCAN+rVV10": 2.39, "HSE06-D3(BJ)": 2.36, "rev-vdW-DF2": 2.22, "RPBE": 2.15}], "agreement": {"margin": 0.03, "all methods but RPBE": {"on_each_member's_sign": {"agree": 2, "disagree": 0}, "on_each_pair's_order": {"agree": 1, "disagree": 0}}, "all methods": {"on_each_member's_sign": {"agree": 2, "disagree": 0}, "on_each_pair's_order": {"agree": 1, "disagree": 0}}, "HSE06-D3(BJ) against r²SCAN+rVV10": {"on_each_member's_sign": {"agree": 2, "disagree": 0}, "on_each_pair's_order": {"agree": 1, "disagree": 0}, "mean_difference": -0.005, "mean_absolute_difference_as_percent_of_the_mean_size": 1.3, "mean_absolute_difference_in_changes_between_members_as_percent_of_their_mean_size": 5.0}, "rev-vdW-DF2 against r²SCAN+rVV10": {"on_each_member's_sign": {"agree": 2, "disagree": 0}, "on_each_pair's_order": {"agree": 1, "disagree": 0}, "mean_difference": -0.15, "mean_absolute_difference_as_percent_of_the_mean_size": 8.0, "mean_absolute_difference_in_changes_between_members_as_percent_of_their_mean_size": 4.0}, "RPBE against r²SCAN+rVV10": {"on_each_member's_sign": {"agree": 2, "disagree": 0}, "on_each_pair's_order": {"agree": 1, "disagree": 0}, "mean_difference": 0.08, "mean_absolute_difference_as_percent_of_the_mean_size": 17.0, "mean_absolute_difference_in_changes_between_members_as_percent_of_their_mean_size": 63.4}}}]}